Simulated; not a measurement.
{"formula": "Rb2UTe2Se", "space_group": "C2/m", "property": "refractive index and optical absorption", "method": {"name": "r²SCAN+rVV10 by independent particles, moved to HSE06's gap, without excitons, local fields, phonons or spin–orbit coupling", "program": "dft", "known_error": "We have no test on magnets, and in our tests on 54 other crystals with direct gaps over 1.2 eV, it missed the refractive index measured below the gap by 3% on average."}, "notes": ["Spin–orbit coupling, which is left out, splits a partly filled f shell, and may change the gap and this spectrum markedly.", "The onsets share the error of HSE06's gap. We have no test on such magnets, and in our tests on four magnetic dioxides of actinides HSE06 missed the measured gap by 0.3 eV on average.", "The remaining notes are on the crystal's structure and ground state.", "A partly filled 5f shell has several states in r²SCAN, and a calculation can end in one that is up to 0.1 eV per atom above the lowest, with another gap and another ranking of the magnetic orders.", "The ground state's moments on uranium are the spins alone, without the orbital moments that spin–orbit coupling brings. The real moments on uranium, and their order, may be quite different, or they may vanish.", "r²SCAN+rVV10 can choose the wrong magnetic order, or give one to a crystal that really has none."], "caution": "Some of these results are doubtful; see the notes after them.", "structure": {"cell": {"a": 8.027, "b": 13.695, "c": 8.558, "beta": 107.45}, "sites": [["Rb", "2a", 0, 0, 0], ["Rb", "2d", 0, 0.5, 0.5], ["Rb", "4g", 0, 0.36, 0], ["U", "4h", 0, 0.1589, 0.5], ["Te", "8j", 0.2414, 0.1892, 0.2836], ["Se", "4i", 0.1844, 0, 0.6929]], "relaxed_in": "r²SCAN+rVV10", "starting_structure": "a calculated one, made by putting other elements into a structure from the Materials Project or the Crystallography Open Database and relaxing it with the learned potential PET-OMat"}, "values": {"refractive_index_at_long_wavelengths": 2.49, "electronic_permittivity": 6.19, "refractive_index_at_589_nm": 3.95, "refractive_index_at_589_nm_by_polarisation": {"along b": 1.75, "perpendicular to the ab plane": 2.27, "along a": 6.41}, "birefringence_at_long_wavelengths": 0.672, "birefringence_at_589_nm": 4.66, "abbe_number": null, "onset_of_direct_absorption_at_1_per_μm_eV": 2.02, "onset_above_band_gap_eV": 0.03, "onset_of_direct_absorption_at_10_per_μm_eV": 2.02, "direct_absorption_at_589_nm_per_μm": 75, "efficiency_of_an_ideal_solar_cell_0.5_μm_thick_by_direct_absorption_percent": 21.0}, "ground_state": {"method": "r²SCAN+rVV10", "program": "dft", "energy_above_hull_meV_per_atom": 0, "magnetic_order": "antiferromagnetic"}, "notes_on_the_results": {"notes": ["Every transition is moved up by 1.64 eV, which makes the least direct gap 2.02 eV, as in HSE06. The band gap in HSE06 is 1.99 eV, and without phonons nothing is absorbed between the two.", "The transition across r²SCAN+rVV10's least direct gap is weak: its Kane energy 2|p|²/m is 0.02 eV, as a mean over polarisations. No transition at that point up to 3.0 eV higher has a mean Kane energy of 1 eV. But absorption is strong just above that gap, so the transition across the least direct gap doesn't describe the edge.", "Some polarisation reaches 1 per μm at 2.02 eV, and each has done so by 2.69 eV. But they don't all reach it at once until 3.00 eV.", "Up to 9 eV, the mean ε₂, smoothed by 0.1 eV, has peaks of 13 at 2.1 eV and 5.3 at 5.4 eV.", "Light of 589 nm lies above the direct gap, so the index there is the real part of a complex one, which we haven't tested and which can change fast with the wavelength. The mean index doesn't rise from 656 nm to 486, where it is 3.46 and 1.66, so it has no Abbe number.", "Sunlight (AM1.5G) offers 14.8 mA/cm² above the band gap of 1.99 eV, of which a film 500 nm thick on a mirror, with no reflection at its front, absorbs 13.5. With only the radiative loss of a perfect absorber with that gap, a film's efficiency would be 21.0%. That is as uncertain as the absorption near the edge.", "The shift exceeds the gap that it corrects, so the strength of the absorption near the edge is uncertain. Where that absorption is strong, the index is uncertain too, even at long wavelengths. In a magnet one shift for all transitions is crude, and those within an ion's own shell, which colour many such crystals, are missing. With uranium, spin–orbit coupling could lower the edge by anything from almost nothing to about 1.2 eV, and no value from this spectrum is corrected for that. If p, d or f levels of uranium and Te form a band edge, spin–orbit coupling mixes them, which can brighten a weak or forbidden transition, though not one that parity forbids, and can shrink the spread between polarisations. r²SCAN+rVV10 misplaces the f levels of uranium, so the transitions from or to them are unreliable.", "The remaining notes are on the crystal's structure and ground state.", "Against the structure on which the magnetic orders were first compared, the lowest one's relaxation strains the crystal by up to 1.3% and shifts atoms by up to 0.04 Å.", "r²SCAN puts the filled 5f levels of uranium too high and the empty ones too low, so the real gap may be much wider than r²SCAN's. Spin–orbit coupling, which is left out, splits the 5f bands of uranium, and may change the band gap markedly."]}, "run_times": {"this_property": ["HSE06 single point with band energies, 2 runs (24 atoms, 8 k-points, bands at 5 k-points, spin-polarised): 25 to 51 min each on 32 vCPUs (Intel Xeon).", "PBEsol+U single point, 2 runs (24 atoms, 4 k-points, spin-polarised): 15 s to 3.6 min each on 4 vCPUs (AMD EPYC).", "PBEsol+U search for the lowest filling of the orbitals (24 atoms, 4 k-points, spin-polarised, light settings): 7.6 min on 4 vCPUs (AMD EPYC).", "r²SCAN+rVV10 single point with independent-particle optics, 2 runs (24 atoms, 48 k-points, spin-polarised): 4.6 min (1 k-point for the optics, 81 empty bands) and 3.0 h (199 empty bands, k·p interpolation between the k-points) on 16 vCPUs (Intel Xeon).", "Together these used 91 vCPU-hours."]}}